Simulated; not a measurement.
{"formula": "Li4GeV2SiO10", "space_group": "P-4m2", "property": "orbital make-up of the electronic states", "method": {"name": "r²SCAN+U (U = 1 eV on V), with Löwdin's projections of the states", "program": "our DFT code", "known_error": "In our tests on eleven compounds of Cr to Ni, VASP's U, which acts on other orbitals than our DFT code's, gave the d states 1 to 9 points more of the valence edge, in one made the lowest empty state another band's, and moved the d states' centre up by up to 0.4 eV and the anion's p down by up to 0.6 in the five where those were compared, while another choice of orbitals often changes a share by 10 to 60% of itself."}, "notes": ["Our DFT code projects the states on free atoms' orbitals, made orthogonal by Löwdin's method, and our own script averages over energy, so counts and shares are approximate.", "A shell's centre is the mean energy of the middle 80% of its filled states, over all its element's atoms, and its marks are the means around their 10% and 90% points. Its count includes its share of the bonds, so a formally empty shell has one too.", "What a shell has below the lowest energy that is counted, as in the 2s bands of N, O and F, is left out, so its count can be short.", "Energies are from the valence-band top, and states are counted down to −12 eV, or −17 for Ge 4s. A shell may have gaps between its marks, so its centre is a mean and needn't be a level. Weight in a distant band can pull a mark far out, and the centre too.", "The U lowers the filled states of the shell that it acts on and raises the empty ones, so these figures depend on its size.", "The shares of the highest filled and the lowest empty state are means over any states that are degenerate with them. Those within 0.3 eV can differ, since a flatter band nearby can outweigh that state.", "The rest of the states lies in shells that aren't named, such as most elements' outer s, or in no orbital, as between the atoms. Most metals' empty p shells aren't projected on, so their neighbours' counts and shares take in part of that weight.", "The remaining notes are on the crystal's structure and ground state.", "r²SCAN+U can choose the wrong magnetic order, or give one to a crystal that really has none.", "A U can give moments to a compound with one d electron that really has none, as it does the metal SrVO₃, and VO₂, whose ions really pair."], "caution": "The crystal's structure or ground state is in some doubt; see the notes after the results.", "structure": {"cell": {"a": 6.42, "c": 4.488}, "sites": [["Li", "4h", 0.2447, 0.2447, 0], ["Ge", "1c", 0.5, 0.5, 0.5], ["V", "2g", 0, 0.5, 0.4104], ["Si", "1d", 0, 0, 0.5], ["O", "2g", 0, 0.5, 0.7751], ["O", "4j", 0.2048, 0, 0.7162], ["O", "4k", 0.2843, 0.5, 0.2628]], "relaxed_in": "r²SCAN+U (U = 1 eV on V)", "starting_structure": "a calculated one from the Materials Project"}, "values": {"filled_shells": {"Ge 4s": {"electrons_per_atom": 0.5, "centre_eV": -8.47, "lower_mark_eV": -8.6, "upper_mark_eV": -7.3}, "Ge 4p": {"electrons_per_atom": 1.0, "centre_eV": -5.56, "lower_mark_eV": -6.3, "upper_mark_eV": -3.7}, "V 3d": {"electrons_per_atom": 3.0, "centre_eV": -3.56, "lower_mark_eV": -6.0, "upper_mark_eV": 0.0}, "Si 3p": {"electrons_per_atom": 0.9, "centre_eV": -5.47, "lower_mark_eV": -6.3, "upper_mark_eV": -3.4}, "O 2p": {"electrons_per_atom": 5.1, "centre_eV": -3.91, "lower_mark_eV": -6.3, "upper_mark_eV": -2.2}}, "shares_within_0.3_eV_of_the_valence_band_top_percent": {"V 3d": 74, "O 2p": 23, "the rest": 2}, "shares_within_0.3_eV_of_the_conduction_band_bottom_percent": {"V 3d": 72, "O 2p": 21, "Ge 4s": 1, "the rest": 5}, "shares_of_the_highest_filled_state_percent": {"V 3d": 74, "O 2p": 23, "the rest": 2}, "shares_of_the_lowest_empty_state_percent": {"V 3d": 71, "O 2p": 15, "Ge 4s": 6, "the rest": 8}}, "ground_state": {"method": "r²SCAN+U", "program": "our DFT code", "energy_above_hull_meV_per_atom": 3, "magnetic_order": "antiferromagnetic"}, "notes_on_the_results": {"notes": ["The remaining notes are on the crystal's structure and ground state.", "The electrons with a U may settle in several states, and this is the lowest that a search found in this cell."]}, "run_times": {"this_property": ["Our DFT code, r²SCAN+U single point with density of states (36 atoms, 54 k-points, 468-point k-mesh for the density of states, spin-polarised): 86 s on 16 vCPUs (AMD EPYC)."]}}